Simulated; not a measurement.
{"material": "P4₁32 Nb₃Al₂C(110) on P6₃/mmc Re(0001)", "family": "joints between two conductors", "design": {"substrate": "Re", "film": "Nb3Al2C", "fit": 1}, "method": "One abrupt interface between two stoichiometric slabs in vacuum, at 0 K, with the film strained to the substrate. Indices are on the axes of each space group's standard setting. Each crystal was relaxed beforehand in r²SCAN+rVV10 in VASP. The learned potential PET-MAD ranked its faces and endings, and with D3 chose the arrangement, and but for magnetic metals and some other magnets set the film's thinning and inner displacements and each slab's far face, which DFT holds as they are. r²SCAN+rVV10 in our DFT code (PAW, 480 eV, dipole correction) relaxed up to 6 Å on each side of the interface, and the same atoms of each slab alone, for up to three pairs of endings. The values are those of the pair with the highest work of separation less the cost of its two cuts, which is the potential's less what the bare slabs gain in DFT.", "check_against_measurements": {"summary": "The works were compared with published values for 30 pairs. The 6 pairs of solid elements, whose values rest on estimated surface energies, were 0.27 J/m² off (root mean square), but the 24 of a metal on a carbide, nitride or boride, mostly measured as liquid drops and then raised by 28% (the median by which the solid metals' calculated surface energies exceed their liquids' measured surface tensions), were 1.3 J/m² too high on average, and their differences hardly beat predicting none (1.15 against 1.26 J/m²). The work functions of 41 faces, nearly all of elements, were 0.31 eV off, and 0.11 eV too low on average. Works between other compounds, and the distance, are unchecked. About a fifth of the library was added after this comparison: most of its magnets, ordered alloys and semimetals, every crystal of over 24 atoms, and those with Pr, Nd or a noble gas.", "properties": {"work of separation": {"bar": "missed, with an error in a change of 1.18 J/m², against a bar of 0.45 and 1.44 for predicting no change", "least_change_taken_as_resolved": "1.45 J/m²"}, "contact potential": {"bar": "missed, with an error in a change of 0.41 eV, against a bar of 0.30 and 0.82 for predicting no change", "least_change_taken_as_resolved": "0.45 eV"}}}, "warnings": ["Nothing tests how far the two crystals would react in time, or whether this interface could be grown. Other faces, endings or oxygen contents can give very different values."], "substrate": {"formula": "Re", "space_group": "P6_3/mmc", "lattice_lengths_A": [2.751, 2.751, 4.448], "face": "(0001)", "cells_in_the_ending": 1, "outer_planes_before_relaxing": "Re, Re at 2.2 Å", "bare_work_function_eV": 5.12}, "film": {"formula": "Nb3Al2C", "space_group": "P4_132", "lattice_lengths_A": [7.081, 7.081, 7.081], "face": "(110)", "cells_in_the_ending": 1, "outer_planes_before_relaxing": "Nb₂Al₂, Al₂C at 0.8 Å, Nb₂ at 1.3 Å, Nb at 1.7 Å", "on_the_relaxed_bare_face": "each element's outermost atom lies at a depth of 0.0 Å for Al, 0.0 Å for Nb and 1.1 Å for C", "note": "The lattice lengths are the unstrained crystal's, and the bare levels the strained film's.", "bare_work_function_eV": 4.15}, "fit": "1 cell of Nb₃Al₂C(110) on 11 of Re(0001), with [001] along [5-4-10], in 72.1 Å² and 138 atoms; the film is strained by +4.1% and −2.4% in the plane and −0.4% along its normal", "values": {"work_of_separation_J_per_m2": 4.28, "shortest_distance_across_A": 2.11, "contact_potential_eV": -0.97}, "standard_errors": {"contact_potential_eV": 0.08, "shortest_distance_across_A": 0.18}, "definitions": {"work_of_separation_J_per_m2": "The energy to part the interface into two relaxed slabs, with the film still strained.", "shortest_distance_across_A": "The shortest distance between an atom of the substrate and one of the film.", "contact_potential_eV": "The film's work function less the substrate's, on the bare faces that join.", "standard_errors": "Rough allowances for tied endings, a field in a slab, charge in r²SCAN's bands or a semimetal's gap on the k-mesh. They aren't statistical, and leave out the method's own error."}, "search": ["the learned potential PET-MAD, with D3's dispersion, relaxed 30 placings of 3 pairs of endings, and has a work of separation of 4.80 J/m² for this one", "Re ends, before relaxing and in one cell of its face, in Re, Re at 2.2 Å", "Nb₃Al₂C ends, before relaxing and in one cell of its face, in Nb₂Al₂, Al₂C at 0.8 Å, Nb₂ at 1.3 Å, Nb at 1.7 Å", "Nb₃Al₂C is chiral, and the search may have laid it in either hand"], "other_endings": ["in the same DFT with Nb₃Al₂C ending in Nb₂Al₂, Nb₂Al₂ at 1.0 Å, Al₂C at 1.8 Å, Nb₂ at 2.2 Å, which ranks 0.13 J/m² behind: contact potential −1.13 eV and work of separation 4.29 J/m², with a bare work function of 3.99 eV for Nb₃Al₂C and Al–Re nearest across (its joined cell's furthest atom, of Re, moved 0.52 Å)", "in the same DFT with Nb₃Al₂C ending in Al₂C, Nb₂ at 0.4 Å, Nb at 0.8 Å, Nb₂C₂ at 1.3 Å, which ranks 0.27 J/m² behind: contact potential −0.80 eV and work of separation 4.19 J/m², with a bare work function of 4.32 eV for Nb₃Al₂C and C–Re nearest across (its joined cell's furthest atom, of Re, moved 0.72 Å)", "another pair of endings ties with the first, in this ranking or in the potential's alone, so its values could have come first"], "bonding": "shortest distance across 2.11 Å (C–Re, the film's atom first); contacts within 1.17 times their covalent radii and 0.7 Å of both atoms' shortest: C–Re 4.2 per nm² at 2.11–2.36 Å, Nb–Re 15.3 per nm² at 2.53–3.19 Å, Al–Re 16.6 per nm² at 2.53–2.98 Å", "structure": {"cell_A": [[-1.375, 7.147, 0.0], [-9.628, -2.382, 0.0], [0.0, 0.0, 40.32]], "symbols": "Re Re Re Re Re Re Re Re Re Re Re Re Re Re Re Re Re Re Re Re Re Re Re Re Re Re Re Re Re Re Re Re Re Re Re Re Re Re Re Re Re Re Re Re Re Re Re Re Re Re Re Re Re Re Re Re Re Re Re Re Re Re Re Re Re Re Nb Nb Al Al Al Al C Nb Nb Nb Nb Nb C C Nb Nb Nb Al Al C Al Al Nb Nb Nb Nb Al Al Al Al C Nb Nb Nb Nb Nb C C Nb Nb Nb Al Al C Al Al Nb Nb Nb Nb Al Al Al Al C Nb Nb Nb Nb Nb C C Nb Nb Nb Al Al C Al Al Nb Nb", "substrate_atoms": 66, "positions_from_the_learned_potential_A": [[-8.25, 1.59, 6.9], [-6.88, 0.79, 9.02], [-8.25, 1.59, 11.28], [-6.87, 0.78, 13.47], [-8.23, 1.59, 15.65], [-6.73, 0.76, 17.69], [-9.63, 3.97, 6.9], [-8.25, 3.18, 9.02], [-9.63, 3.97, 11.28], [-8.25, 3.19, 13.49], [-9.65, 3.92, 15.74], [-8.29, 3.15, 17.93], [-5.5, 1.59, 6.9], [-4.13, 0.79, 9.02], [-5.5, 1.59, 11.28], [-4.11, 0.79, 13.5], [-5.46, 1.62, 15.65], [-4.12, 0.83, 17.97], [-6.88, 3.97, 6.9], [-5.5, 3.18, 9.02], [-6.88, 3.97, 11.28], [-5.51, 3.19, 13.48], [-6.9, 3.99, 15.76], [-5.39, 3.33, 17.78], [-6.88, -0.79, 6.9], [-6.88, 5.56, 9.02], [-6.88, -0.79, 11.28], [-6.86, 5.56, 13.49], [-6.89, -0.85, 15.7], [-6.96, 5.52, 18.17], [-2.75, 1.59, 6.9], [-1.38, 0.79, 9.02], [-2.75, 1.59, 11.28], [-1.37, 0.78, 13.51], [-2.73, 1.56, 15.77], [-1.42, 0.77, 18.15], [-4.13, 3.97, 6.9], [-2.75, 3.18, 9.02], [-4.13, 3.97, 11.28], [-2.75, 3.16, 13.5], [-4.11, 4.02, 15.67], [-2.69, 3.24, 17.77], [-4.13, -0.79, 6.9], [-4.13, 5.56, 9.02], [-4.13, -0.79, 11.28], [-4.12, 5.59, 13.54], [-4.15, -0.79, 15.82], [-4.17, 5.6, 18.0], [-9.63, -0.79, 6.9], [-8.25, -1.59, 9.02], [-9.63, -0.79, 11.28], [-8.26, -1.6, 13.52], [-9.65, -0.82, 15.76], [-8.32, -1.76, 17.86], [-1.38, 3.97, 6.9], [-9.63, 0.79, 9.02], [-1.38, 3.97, 11.28], [-9.63, 0.78, 13.48], [-1.36, 3.99, 15.66], [-9.62, 0.87, 17.77], [-2.75, 6.35, 6.9], [-1.38, 5.56, 9.02], [-2.75, 6.35, 11.28], [-1.39, 5.57, 13.49], [-2.74, 6.36, 15.86], [-1.45, 5.53, 18.33], [-7.75, -1.46, 33.42], [-6.91, 4.04, 33.42], [-2.04, 6.83, 33.41], [-4.37, 5.28, 33.41], [-9.55, 2.94, 32.88], [-5.11, -0.36, 32.88], [-2.52, 2.48, 32.23], [-10.01, 0.01, 32.2], [-4.65, 2.58, 32.22], [-7.33, 1.29, 31.93], [-2.43, 4.54, 31.62], [-2.61, 0.43, 31.62], [-8.14, -0.82, 31.48], [-6.52, 3.4, 31.48], [-8.02, 4.86, 30.95], [-5.1, 4.95, 30.62], [-10.94, 4.78, 30.62], [-5.16, 0.35, 30.29], [-9.51, 2.23, 30.28], [-3.2, 6.05, 30.23], [-3.82, 2.56, 29.54], [-1.21, 2.41, 29.53], [-6.74, 2.68, 29.42], [-7.92, -0.1, 29.42], [-2.87, -0.06, 28.62], [-2.17, 5.02, 28.61], [-6.9, 5.57, 28.48], [-9.14, 4.16, 28.48], [-4.82, 4.19, 27.77], [-0.22, 0.77, 27.77], [-7.33, 1.29, 27.75], [-5.19, 1.23, 27.36], [-9.48, 1.35, 27.36], [-2.52, 2.49, 26.95], [-7.25, 3.18, 26.53], [-7.41, -0.6, 26.53], [-3.36, 0.41, 26.52], [-1.68, 4.56, 26.51], [-3.21, 6.06, 26.06], [-9.93, 3.78, 25.69], [-6.12, 5.96, 25.7], [-0.36, 1.57, 25.26], [-4.68, 3.4, 25.26], [-8.02, 4.86, 25.3], [-8.64, 1.39, 24.62], [-6.02, 1.19, 24.61], [-1.97, 3.9, 24.4], [-3.07, 1.08, 24.39], [-7.66, -1.26, 23.69], [-7.01, 3.82, 23.71], [-2.11, 6.77, 23.45], [-4.31, 5.35, 23.44], [-9.65, 2.99, 22.81], [-5.01, -0.4, 22.79], [-2.52, 2.48, 22.62], [-10.02, 0.07, 22.44], [-4.65, 2.56, 22.45], [-7.33, 1.27, 22.13], [-2.47, 4.56, 21.41], [-2.55, 0.42, 21.33], [-8.16, -0.85, 21.69], [-6.49, 3.46, 21.69], [-8.01, 4.84, 21.01], [-5.12, 4.96, 20.59], [-10.87, 4.77, 20.72], [-5.29, 0.13, 20.23], [-9.41, 2.35, 20.26], [-3.05, 6.19, 19.65], [-3.84, 2.54, 19.9], [-1.25, 2.59, 19.92], [-6.55, 2.49, 19.84], [-8.09, -0.04, 19.76]], "relaxed_positions_A": [[-8.25, 1.59, 6.9], [-6.88, 0.79, 9.02], [-8.25, 1.59, 11.28], [-6.87, 0.78, 13.44], [-8.2, 1.58, 15.66], [-6.69, 0.74, 17.72], [-9.63, 3.97, 6.9], [-8.25, 3.18, 9.02], [-9.63, 3.97, 11.28], [-8.24, 3.19, 13.46], [-9.67, 3.93, 15.74], [-8.27, 3.16, 17.9], [-5.5, 1.59, 6.9], [-4.13, 0.79, 9.02], [-5.5, 1.59, 11.28], [-4.12, 0.79, 13.47], [-5.46, 1.64, 15.69], [-4.09, 0.81, 17.95], [-6.88, 3.97, 6.9], [-5.5, 3.18, 9.02], [-6.88, 3.97, 11.28], [-5.51, 3.18, 13.44], [-6.91, 4.0, 15.78], [-5.38, 3.36, 17.78], [-6.88, -0.79, 6.9], [-6.88, 5.56, 9.02], [-6.88, -0.79, 11.28], [-6.85, 5.58, 13.43], [-6.89, -0.84, 15.74], [-6.96, 5.5, 18.21], [-2.75, 1.59, 6.9], [-1.38, 0.79, 9.02], [-2.75, 1.59, 11.28], [-1.37, 0.79, 13.45], [-2.72, 1.58, 15.79], [-1.39, 0.77, 18.18], [-4.13, 3.97, 6.9], [-2.75, 3.18, 9.02], [-4.13, 3.97, 11.28], [-2.75, 3.16, 13.48], [-4.11, 4.01, 15.67], [-2.67, 3.25, 17.76], [-4.13, -0.79, 6.9], [-4.13, 5.56, 9.02], [-4.13, -0.79, 11.28], [-4.12, 5.58, 13.5], [-4.17, -0.79, 15.8], [-4.15, 5.61, 17.96], [-9.63, -0.79, 6.9], [-8.25, -1.59, 9.02], [-9.63, -0.79, 11.28], [-8.25, -1.59, 13.5], [-9.67, -0.8, 15.75], [-8.35, -1.77, 17.83], [-1.38, 3.97, 6.9], [-9.63, 0.79, 9.02], [-1.38, 3.97, 11.28], [-9.63, 0.79, 13.47], [-1.36, 4.03, 15.7], [-9.58, 0.88, 17.74], [-2.75, 6.35, 6.9], [-1.38, 5.56, 9.02], [-2.75, 6.35, 11.28], [-1.38, 5.58, 13.42], [-2.74, 6.37, 15.85], [-1.44, 5.52, 18.4], [-7.77, -1.43, 33.46], [-6.93, 4.07, 33.47], [-2.06, 6.87, 33.46], [-4.39, 5.32, 33.46], [-9.57, 2.97, 32.93], [-5.13, -0.33, 32.93], [-2.54, 2.52, 32.28], [-10.03, 0.04, 32.25], [-4.67, 2.61, 32.26], [-7.35, 1.33, 31.97], [-2.45, 4.57, 31.66], [-2.62, 0.46, 31.66], [-8.16, -0.78, 31.53], [-6.53, 3.43, 31.53], [-8.04, 4.89, 30.99], [-5.12, 4.99, 30.66], [-10.96, 4.81, 30.67], [-5.18, 0.39, 30.33], [-9.52, 2.27, 30.33], [-3.22, 6.09, 30.28], [-3.84, 2.59, 29.58], [-1.23, 2.45, 29.58], [-6.76, 2.72, 29.46], [-7.94, -0.06, 29.46], [-2.88, -0.02, 28.66], [-2.19, 5.06, 28.66], [-6.92, 5.6, 28.53], [-9.16, 4.2, 28.53], [-4.84, 4.23, 27.82], [-0.24, 0.81, 27.82], [-7.35, 1.33, 27.8], [-5.21, 1.27, 27.41], [-9.49, 1.38, 27.4], [-2.54, 2.52, 27.0], [-7.27, 3.22, 26.57], [-7.43, -0.57, 26.58], [-3.38, 0.45, 26.56], [-1.7, 4.59, 26.56], [-3.23, 6.09, 26.1], [-9.95, 3.81, 25.74], [-6.14, 5.99, 25.74], [-0.38, 1.6, 25.31], [-4.69, 3.44, 25.31], [-8.04, 4.9, 25.34], [-8.66, 1.42, 24.65], [-6.04, 1.24, 24.66], [-2.0, 3.93, 24.43], [-3.09, 1.11, 24.43], [-7.69, -1.25, 23.72], [-7.01, 3.89, 23.73], [-2.13, 6.8, 23.49], [-4.34, 5.39, 23.48], [-9.67, 3.04, 22.84], [-5.04, -0.37, 22.81], [-2.54, 2.52, 22.68], [-10.04, 0.09, 22.46], [-4.66, 2.6, 22.47], [-7.36, 1.33, 22.17], [-2.49, 4.56, 21.44], [-2.59, 0.54, 21.4], [-8.14, -0.79, 21.72], [-6.5, 3.48, 21.7], [-8.04, 4.86, 21.01], [-5.14, 5.0, 20.6], [-10.93, 4.82, 20.73], [-5.29, 0.16, 20.24], [-9.42, 2.39, 20.3], [-3.11, 6.16, 19.72], [-3.88, 2.57, 19.88], [-1.26, 2.63, 19.9], [-6.6, 2.51, 19.83], [-8.11, -0.03, 19.77]], "largest_force_eV_per_A": 0.054}, "run_times": ["structure search with the learned potential PET-MAD and D3 (138 atoms): 279 s on 16 vCPUs (AMD EPYC).", "r²SCAN+rVV10 relaxation of a slab in our DFT code, 7 runs (66 to 138 atoms): 69 to 866 s each on 16 vCPUs (Intel Xeon).", "r²SCAN+rVV10 single point of a slab in our DFT code, 3 runs (138 atoms): 196 to 268 s each on 60 vCPUs (Intel Xeon).", "r²SCAN+rVV10 single point of a slab in our DFT code, 4 runs (66 to 72 atoms): 79 to 202 s each on 16 vCPUs (Intel Xeon)."]}